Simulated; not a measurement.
{"formula": "K2AuH3", "space_group": "C2/c", "property": "spin–orbit splittings at the band edges", "method": {"name": "r²SCAN with spin–orbit coupling", "program": "dft", "known_error": "In our tests on 11 semiconductors with no atom heavier than tellurium, r²SCAN's split-off energies were typically 5% under the measured ones (in Carrier and Wei, arXiv:cond-mat/0403409), while its gaps are usually too narrow, and its spin splittings have had only one test against measurement (Sakano et al., arXiv:1205.3005)."}, "notes": ["The bands, and so the gap, were made self-consistent with spin–orbit coupling, with no atom moved.", "The crystal has an inversion, which with time reversal keeps every level twofold, so no band's spins are split.", "Coordinates of k are in the reciprocal axes of the conventional cell.", "The remaining notes are on the crystal's structure and ground state.", "The gap in r²SCAN is typically 20 to 30% too narrow, by our tests."], "values": {"r²SCAN_gap_without_the_coupling_eV": 1.37, "r²SCAN_gap_with_the_coupling_eV": 1.34, "valence_top_at": "near k = (1, 0.14, 0)", "conduction_bottom_at": "zone-boundary point k = (1, 0, 0)", "valence_spin_splitting_meV": 0, "valence_spin_splitting_coefficient_α_eV_Å": 0, "conduction_spin_splitting_meV": 0, "conduction_spin_splitting_coefficient_α_eV_Å": 0}, "structure": {"cell": {"a": 10.825, "b": 6.853, "c": 7.443, "beta": 119.96}, "sites": [["K", "8f", 0.1636, 0.1706, 0.1851], ["Au", "4e", 0, 0.5586, 0.25], ["H", "4e", 0, 0.8403, 0.25], ["H", "8f", 0.166, 0.4922, 0.9356]], "relaxed_in": "r²SCAN", "starting_structure": "a calculated one from the Alexandria database"}, "ground_state": {"method": "r²SCAN", "program": "dft", "energy_above_hull_meV_per_atom": 36, "magnetic_order": "none"}, "notes_on_the_results": {"notes": ["Without the coupling, neither edge is a threefold level that lies clear of the other bands, so no split-off energy is given."]}, "run_times": {"this_property": ["r²SCAN+SOC single point with band energies (12 atoms, 45 k-points, with a search for the band edges over many further k-points): 8 s on 16 vCPUs (AMD EPYC)."]}}